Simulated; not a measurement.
{"formula": "Rb3YF7", "space_group": "Cm", "property": "refractive index and optical absorption", "method": {"name": "r²SCAN by independent particles, moved to HSE06's gap, without excitons, local fields, phonons or spin–orbit coupling", "program": "dft", "known_error": "We have no test on magnets, and in our tests on 54 other crystals with direct gaps over 1.2 eV, it missed the refractive index measured below the gap by 3% on average."}, "notes": ["The onsets share the error of HSE06's gap. We have no test on such magnets, and in our tests on 44 magnetic insulators of 3d metals HSE06 missed the measured gap by 0.7 eV on average.", "Coordinates of k are in the reciprocal axes of the conventional cell.", "The remaining notes are on the crystal's structure and ground state.", "Where the moments lie on non-metals, the gap in r²SCAN can be far narrower than a hybrid functional's.", "r²SCAN can choose the wrong magnetic order, or give one to a crystal that really has none."], "caution": "Some of these results are doubtful; see the notes after them.", "structure": {"cell": {"a": 9.327, "b": 9.822, "c": 6.377, "beta": 131.37}, "sites": [["Rb", "2a", 0, 0, 0], ["Rb", "4b", 0.0399, 0.2641, 0.5366], ["Y", "2a", 0.4777, 0, 0.9791], ["F", "2a", 0.1935, 0, 0.5693], ["F", "2a", 0.3608, 0, 0.1805], ["F", "2a", 0.6479, 0, 0.8609], ["F", "4b", 0.246, 0.4014, 0.409], ["F", "4b", 0.4421, 0.2209, 0.9204]], "relaxed_in": "r²SCAN", "starting_structure": "a calculated one from the Alexandria database"}, "values": {"refractive_index_at_long_wavelengths": 1.45, "electronic_permittivity": 2.11, "refractive_index_at_589_nm": 1.48, "refractive_index_at_589_nm_by_polarisation": {"at 20° from a": 1.41, "at 61° from c": 1.46, "along b": 1.56}, "birefringence_at_long_wavelengths": 0.114, "birefringence_at_589_nm": 0.146, "abbe_number": 17, "onset_of_direct_absorption_at_1_per_μm_eV": 3.15, "onset_above_band_gap_eV": 0.01, "onset_of_direct_absorption_at_10_per_μm_eV": 3.44, "direct_absorption_at_589_nm_per_μm": 0, "efficiency_of_an_ideal_solar_cell_0.5_μm_thick_by_direct_absorption_percent": 2.8}, "ground_state": {"method": "r²SCAN", "program": "dft", "energy_above_hull_meV_per_atom": 41, "magnetic_order": "ferromagnetic", "kind_of_order_is_decided_in_this_method": false}, "notes_on_the_results": {"notes": ["Every transition is moved up by 1.77 eV, which makes the least direct gap 3.14 eV, as in HSE06. That is also its band gap.", "The transition across r²SCAN's least direct gap, at the zone-boundary point k = (0, 1, 0), is weak: its Kane energy 2|p|²/m is 0.05 eV, as a mean over polarisations. No transition at that point up to 3.0 eV higher has a mean Kane energy of 1 eV.", "Some polarisation reaches 1 per μm at 3.14 eV, and at 3.41 eV all of them do, a spread of 0.27 eV. The first polarisation lies at 61° from c and the last at 8° from a, 78° apart.", "Up to 10 eV, the mean ε₂, smoothed by 0.1 eV, has peaks of 0.87 at 3.5 eV, 0.18 at 4.4 eV, 1.3 at 5.6 eV and 1.2 at 6.0 eV.", "Sunlight (AM1.5G) offers 1.2 mA/cm² above the band gap of 3.14 eV, of which a film 500 nm thick on a mirror, with no reflection at its front, absorbs 1.1. With only the radiative loss of a perfect absorber with that gap, a film's efficiency would be 2.8%. That is as uncertain as the absorption near the edge.", "The shift exceeds the gap that it corrects, so the strength of the absorption near the edge is uncertain. Where that absorption is strong, the index is uncertain too, even at long wavelengths. In a magnet one shift for all transitions is crude, and those within an ion's own shell, which colour many such crystals, are missing.", "The remaining notes are on the crystal's structure and ground state.", "The crystal's relaxation moved far from the starting structure.", "The magnetic order is undecided, since the lowest states are too close to rank with confidence.", "The gap depends on the order: in r²SCAN and on the same k-points, another state, with opposed spins and no net moment, has a gap that is 0.07 eV wider."]}, "run_times": {"this_property": ["HSE06 single point with band energies (11 atoms, 36 k-points, bands at 4 k-points, spin-polarised): 54 s on 16 vCPUs (Intel Xeon).", "r²SCAN single point with independent-particle optics (11 atoms, 192 k-points, 96-point k-mesh for the optics, 92 bands, k·p interpolation between the k-points, spin-polarised): 44 s on 16 vCPUs (Intel Xeon).", "r²SCAN single point with independent-particle optics (11 atoms, 192 k-points, 1 k-point for the optics, 21 empty bands, spin-polarised): 53 s on 16 vCPUs (Intel Xeon).", "Together these used 40 vCPU-minutes."]}}